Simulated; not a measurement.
{"formula": "Bi6MnTe10", "space_group": "R-3m", "property": "orbital make-up of the electronic states", "method": {"name": "r²SCAN+rVV10, with Löwdin's projections of the states", "program": "our DFT code", "known_error": "In our tests on 61 crystals, our DFT code and VASP agreed within 0.05 eV on a centre and 1 point on a share nine times in ten, but another choice of orbitals often changes a share by 10 to 60% of itself, and typically moves a centre by 0.1 eV, or by 0.3 for an early metal's d and 0.7 for a metal's p."}, "notes": ["Our DFT code projects the states on free atoms' orbitals, made orthogonal by Löwdin's method, and our own script averages over energy, so counts and shares are approximate.", "A shell's centre is the mean energy of the middle 80% of its filled states, over all its element's atoms, and its marks are the means around their 10% and 90% points. Its count includes its share of the bonds, so a formally empty shell has one too.", "Energies are from the valence-band top, and states are counted down to −12 eV, or −17 for Bi 6s, Bi 6p, Te 5s and Te 5p. A shell may have gaps between its marks, so its centre is a mean and needn't be a level. Weight in a distant band can pull a mark far out, and the centre too.", "The shares of the highest filled and the lowest empty state are means over any states that are degenerate with them. Those within 0.3 eV can differ, since a flatter band nearby can outweigh that state.", "The rest of the states lies in shells that aren't named, such as most elements' outer s, or in no orbital, as between the atoms. Most metals' empty p shells aren't projected on, so their neighbours' counts and shares take in part of that weight.", "These states are calculated without spin–orbit coupling, which would split Bi 6p and Te 5p, and could mix or swap the make-up of the band edges.", "The remaining notes are on the crystal's structure and ground state.", "The ground state's band edges weren't searched for again with spin–orbit coupling, so its gap with that may be too wide. The ground state's two gaps alone don't show whether spin–orbit coupling has inverted the bands.", "Without spin–orbit coupling, the gap in r²SCAN+rVV10 of a compound of Pb, Bi or Po can be far wider than the real one, as it is in PbTe and Bi₂Te₃.", "With spin–orbit coupling a gap in r²SCAN+rVV10 is usually too narrow, unless the bands are inverted, so it needn't be nearer the real one than the gap without.", "r²SCAN+rVV10 can choose the wrong magnetic order, or give one to a crystal that really has none."], "caution": "The crystal's structure or ground state is in some doubt; see the notes after the results.", "values": {"filled_shells": {"Bi 6s": {"electrons_per_atom": 2.0, "centre_eV": -10.94, "lower_mark_eV": -13.0, "upper_mark_eV": -4.8}, "Bi 6p": {"electrons_per_atom": 2.6, "centre_eV": null, "lower_mark_eV": null, "upper_mark_eV": -1.8}, "Mn 3d": {"electrons_per_atom": 5.3, "centre_eV": -3.47, "lower_mark_eV": -4.3, "upper_mark_eV": -1.8}, "Te 5s": {"electrons_per_atom": 1.9, "centre_eV": -10.86, "lower_mark_eV": -12.6, "upper_mark_eV": -7.7}, "Te 5p": {"electrons_per_atom": 4.4, "centre_eV": -2.41, "lower_mark_eV": -4.9, "upper_mark_eV": -0.8}}, "shares_within_0.3_eV_of_the_valence_band_top_percent": {"Te 5p": 80, "Bi 6s": 7, "Mn 3d": 6, "Bi 6p": 4, "Te 5s": 1, "the rest": 2}, "shares_within_0.3_eV_of_the_conduction_band_bottom_percent": {"Bi 6p": 63, "Te 5p": 20, "Te 5s": 9, "Mn 3d": 1, "Bi 6s": 1, "the rest": 6}, "shares_of_the_highest_filled_state_percent": {"Te 5p": 83, "Bi 6s": 12, "Bi 6p": 1, "Te 5s": 1, "the rest": 3}, "shares_of_the_lowest_empty_state_percent": {"Bi 6p": 67, "Te 5s": 21, "Te 5p": 7, "Bi 6s": 1, "the rest": 5}, "other_spins_edge_below_the_valence_band_top_eV": 0.02, "other_spins_edge_above_the_conduction_band_bottom_eV": 0.01, "top_and_bottom_have_opposite_spins": true}, "structure": {"cell": {"a": 4.361, "c": 104.449}, "sites": [["Bi", "6c", 0, 0, 0.2368], ["Bi", "6c", 0, 0, 0.2984], ["Bi", "6c", 0, 0, 0.4692], ["Mn", "3a", 0, 0, 0], ["Te", "6c", 0, 0, 0.0513], ["Te", "6c", 0, 0, 0.1162], ["Te", "6c", 0, 0, 0.181], ["Te", "6c", 0, 0, 0.348], ["Te", "6c", 0, 0, 0.4133]], "relaxed_in": "r²SCAN+rVV10", "starting_structure": "a guess, made by putting other elements into another crystal's structure, and relaxing or resizing it with learned potentials"}, "ground_state": {"method": "r²SCAN+rVV10", "program": "our DFT code", "energy_above_hull_meV_per_atom": 4, "magnetic_order": "ferromagnetic", "kind_of_order_is_decided_in_this_method": false}, "notes_on_the_results": {"notes": ["Part of Bi 6p lies far down, among the s bands, which pull its lower mark down to −9.2 eV, and can pull its centre too, which comes out at −3.70 eV, so neither is given as a value.", "The remaining notes are on the crystal's structure and ground state.", "The magnetic order is undecided, since the lowest states are too close to rank with confidence."]}, "run_times": {"this_property": ["Our DFT code, r²SCAN+rVV10 single point with density of states (17 atoms, 8×8×8 k-mesh, 15×15×15 k-mesh for the density of states, spin-polarised): 7.8 min on 16 vCPUs (AMD EPYC)."]}}